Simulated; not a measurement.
{"formula": "V12PdGa3", "space_group": "Pmmm", "property": "relaxed structure and formation energy", "method": {"name": "r²SCAN", "program": "dft", "known_error": "On magnetic metals in our tests, it missed measured formation enthalpies by 0.08 eV per atom and volumes by 2% on average. Its competing phases and elements may have used any of our builds. Put on one zero, their energies agreed within 0.13 meV per atom in nine of ten, but about one magnetic run in fifty ended in another state."}, "notes": ["A learned potential took the relaxation's first steps, and DFT finished it. No distortion of lower symmetry was looked for, except any that an order of spins or orbitals brings, so the crystal may be unstable against one.", "The hull is built from a list of measured and predicted phases of these elements, in the same method. Most of those were relaxed by a learned potential and then loosely by DFT, which in a few left the potential's cell as it was.", "In our tests the cohesive energies of 22 transition metals missed by 0.4 eV per atom on average, and a compound carries its elements' errors in proportion.", "The states at the Fermi level are averaged over about 0.1 eV.", "A label such as V1 counts that element's sites, in the structure's order.", "The formation energy is relative to bcc V, fcc Pd (ferromagnetic in r²SCAN, unlike the real metal; the moments lower that metal by about 10 meV per Pd atom) and α-Ga.", "Our list of phases has no other structure of this formula, so none was compared.", "r²SCAN can give a metal moments that are too large, or that the real one lacks, and can choose the wrong order."], "values": {"formation_energy_eV_per_atom": -0.227, "energy_above_hull_meV_per_atom": 22, "cohesive_energy_eV_per_atom": 4.52, "band_gap_eV": 0.0, "states_at_fermi_level_per_eV_per_atom": 1.05, "unenhanced_sommerfeld_coefficient_mJ_per_K2_per_mol_of_atoms": 2.46, "density_g_per_cm3": 7.03, "volume_Å3_per_atom": 13.68, "magnetic_order": "antiferromagnetic", "kind_of_order_is_decided_in_this_method": true, "net_moment_μB_per_formula_unit": 0.0, "dimensions_of_bonding": 3, "is_polar": false, "nearest_neighbours_Å": {"V–V": 2.31, "V–Pd": 2.65, "V–Ga": 2.66}, "neighbours": {"V1 and V3": "10 V (2 at 2.31 to 2.40 and 8 at 2.91 to 2.95 Å), 2 Pd at 2.65 to 2.67 Å and 2 Ga at 2.68 to 2.69 Å", "V2 and V4": "10 V (2 at 2.39 to 2.47 and 8 at 2.91 to 2.94 Å) and 4 Ga at 2.66 to 2.69 Å", "V5": "10 V (2 at 2.38 to 2.40 and 8 at 2.91 to 2.95 Å), 3 Ga at 2.67 Å and 1 Pd at 2.69 Å", "Pd": "12 V (4 at 2.65, 4 at 2.67 and 4 at 2.69 Å) [icosahedron]", "Ga1 and Ga2": "12 V at 2.66 to 2.69 Å [icosahedron]"}, "lowest_mixture_of_other_formulas": [{"formula": "V3Ga", "space_group": "Fm-3m", "share_of_atoms": 0.712, "formation_energy_eV_per_atom": -0.278, "structure_is_from": "our own calculations"}, {"formula": "V5Pd", "space_group": "C2/m", "share_of_atoms": 0.26, "formation_energy_eV_per_atom": -0.126, "structure_is_by_analogy": true}, {"formula": "Pd2Ga", "space_group": "Pnma", "share_of_atoms": 0.029, "formation_energy_eV_per_atom": -0.645, "structure_is_from": "the Materials Project"}], "energy_above_that_mixture_meV_per_atom": 22}, "structure": {"cell": {"a": 4.779, "b": 4.779, "c": 9.581}, "sites": [["V", "2m", 0, 0.2501, 0], ["V", "2n", 0, 0.2499, 0.5], ["V", "2s", 0.5, 0, 0.1206], ["V", "2s", 0.5, 0, 0.371], ["V", "4x", 0.2492, 0.5, 0.251], ["Pd", "1f", 0.5, 0.5, 0], ["Ga", "1h", 0.5, 0.5, 0.5], ["Ga", "2q", 0, 0, 0.2499]], "relaxed_in": "r²SCAN", "before_relaxation": {"source": "a calculated one from the Alexandria database", "space_group": "Pmmm", "cell": {"a": 4.776, "b": 4.777, "c": 9.615}, "sites": [["V", "2m", 0, 0.2495, 0], ["V", "2n", 0, 0.2476, 0.5], ["V", "2s", 0.5, 0, 0.1203], ["V", "2s", 0.5, 0, 0.3695], ["V", "4x", 0.2522, 0.5, 0.2514], ["Pd", "1f", 0.5, 0.5, 0], ["Ga", "1h", 0.5, 0.5, 0.5], ["Ga", "2q", 0, 0, 0.2511]]}}, "notes_on_the_results": {"notes": ["The relaxed crystal is itself among the listed phases, one from Alexandria."]}, "run_times": {"relaxation_and_ground_state": ["The learned potential PET-OMat, first guess at the structure, which DFT may not use (16 atoms): 8 s on 4 vCPUs (AMD EPYC).", "r²SCAN single point, 4 runs (16 atoms): from 17 s (144 k-points, light settings) to 40 s (48 k-points, spin-polarised) on 4 vCPUs (AMD EPYC), summing to 1.8 min.", "r²SCAN single point, 49 runs: from 13 s (16 atoms, 448 k-points) to 3.8 min (32 atoms, 224 k-points, spin-polarised) on 16 vCPUs, summing to 39 min.", "r²SCAN relaxation, 6 runs (spin-polarised): from 56 s (16 atoms, 180 k-points, 6 steps) to 3.0 min (32 atoms, 90 k-points, 6 steps) on 16 vCPUs, summing to 9.8 min.", "r²SCAN single point with band energies (32 atoms, 224 k-points, bands at 120 k-points, spin-polarised): 5.0 min on 16 vCPUs (AMD EPYC).", "Together these used 14 vCPU-hours."]}}